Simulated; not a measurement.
{"formula": "BaSr(SO3)2", "space_group": "C2/c", "property": "electric field gradients and quadrupole couplings", "method": {"name": "r²SCAN", "program": "dft", "known_error": "In our tests on 74 crystals, 83 quadrupole couplings of various elements lay typically 10% from the measured ones, and within 25% four times in five, though small ones can be far off."}, "notes": ["The gradients are for atoms at rest. Vzz is the tensor's principal value of largest size. A coupling is the size of eQVzz/h, for the isotope's tabulated quadrupole moment Q (Stone, IAEA, INDC(NDS)-0833, 2021). A site's number counts its element's sites in the structure's order.", "The remaining notes are on the crystal's structure and ground state.", "The gap in r²SCAN is typically 20 to 30% too narrow, by our tests."], "caution": "Some of these results are doubtful; see the notes after them.", "structure": {"cell": {"a": 8.63, "b": 10.676, "c": 7.263, "beta": 108.18}, "sites": [["Ba", "4e", 0, 0.1485, 0.25], ["Sr", "4e", 0, 0.5678, 0.25], ["S", "8f", 0.2079, 0.1349, 0.7883], ["O", "8f", 0.1063, 0.3725, 0.1031], ["O", "8f", 0.186, 0.0361, 0.6285], ["O", "8f", 0.1852, 0.2614, 0.685]], "relaxed_in": "r²SCAN", "starting_structure": "a calculated one from the Alexandria database"}, "values": {"sites": {"Ba": {"Vzz_1e21_V_per_m2": 7.84, "asymmetry": 0.81, "isotope": "137Ba", "quadrupole_coupling_size_MHz": 44.8, "highest_NQR_line_MHz": 24.7}, "Sr": {"Vzz_1e21_V_per_m2": 3.3, "asymmetry": 0.04, "isotope": "87Sr", "quadrupole_coupling_size_MHz": 24.4, "highest_NQR_line_MHz": 4.06}, "S": {"Vzz_1e21_V_per_m2": -20.7, "asymmetry": 0.08, "isotope": "33S", "quadrupole_coupling_size_MHz": 34.7, "highest_NQR_line_MHz": 17.4}, "O1": {"Vzz_1e21_V_per_m2": 12.1, "asymmetry": 0.1, "Vzz_axis": "towards a neighbouring S", "isotope": "17O", "quadrupole_coupling_size_MHz": 7.49, "highest_NQR_line_MHz": 2.24}, "O2": {"Vzz_1e21_V_per_m2": 11.7, "asymmetry": 0.14, "Vzz_axis": "towards a neighbouring S", "isotope": "17O", "quadrupole_coupling_size_MHz": 7.26, "highest_NQR_line_MHz": 2.17}, "O3": {"Vzz_1e21_V_per_m2": 12.0, "asymmetry": 0.15, "Vzz_axis": "towards a neighbouring S", "isotope": "17O", "quadrupole_coupling_size_MHz": 7.41, "highest_NQR_line_MHz": 2.21}}}, "ground_state": {"method": "r²SCAN", "program": "dft", "energy_above_hull_meV_per_atom": 121, "magnetic_order": "none"}, "notes_on_the_results": {"notes": ["By Löwdin's projections, O1's p orbital along the axis of Vzz holds 1.43 electrons, and the two across it 1.77 each on average; O2's p orbital along the axis of Vzz holds 1.43 electrons, and the two across it 1.77 each on average; O3's p orbital along the axis of Vzz holds 1.43 electrons, and the two across it 1.77 each on average. These counts move charge from anions to cations, so they compare only between sites with like neighbours, and to about 0.03 electron. In our tests such counts followed large changes of a gradient, but not always those of about 10%.", "Where the asymmetry is near 1, Vzz's sign and axis say little."]}, "run_times": {"this_property": ["r²SCAN single point with electric field gradients (20 atoms, 128 k-points): 10 s on 16 vCPUs (AMD EPYC).", "r²SCAN single point (20 atoms, 128 k-points): 12 s on 16 vCPUs (AMD EPYC).", "Together these used 5.9 vCPU-minutes."]}}